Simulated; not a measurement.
{"formula": "ScAlTeO6", "space_group": "P-31c", "property": "large polarons", "method": {"name": "r²SCAN, by Fröhlich's model and Feynman's solution of it, from the band masses, the Born charges and the vibrations at Γ", "program": "dft", "known_error": "In our tests on six simple semiconductors and halides, the electrons' coupling lay within 20% of the value that follows from measurements in five (listed by Devreese, arXiv:cond-mat/0004497) and was half of it in CuCl (whose measured phonon we took from memory), and holes, edges of d or f bands and compounds of Pb, Bi or Po weren't tested."}, "notes": ["Spin–orbit coupling is left out. Where an edge is made of the levels of Te, other than s levels, it can change that carrier's mass severalfold, and the other values change with the mass.", "Masses are in electron masses, at the polar phonons' energy from each band edge, and α is the Fröhlich coupling. The model leaves out short-range forces, which can trap a carrier whatever its α.", "Here k is in the reciprocal vectors of the cell that is given.", "The remaining notes are on the crystal's structure and ground state.", "The gap in r²SCAN is typically 20 to 30% too narrow, by our tests."], "caution": "Some of these results are doubtful; see the notes after them.", "structure": {"cell": {"a": 4.957, "c": 9.149}, "sites": [["Sc", "2b", 0, 0, 0], ["Al", "2c", "1/3", "2/3", 0.25], ["Te", "2d", "2/3", "1/3", 0.25], ["O", "12i", 0.0026, 0.355, 0.1361]], "relaxed_in": "r²SCAN", "starting_structure": "a calculated one from the Alexandria database"}, "values": {"electron_frohlich_coupling": 2.76, "electron_polaron_binding_meV": 233, "electron_polaron_mass_m_e": 2.2, "hole_frohlich_coupling": null, "hole_polaron_binding_meV": null, "hole_polaron_mass_m_e": null, "mean_longitudinal_polar_phonon_meV": 81}, "ground_state": {"method": "r²SCAN", "program": "dft", "energy_above_hull_meV_per_atom": 24, "magnetic_order": "none"}, "notes_on_the_results": {"notes": ["ε∞ is 3.81 and ε₀ is 13.4, and 1/ε∞ − 1/ε₀, as a mean over directions, is 0.188. The longitudinal polar modes that screen most lie between 37 and 99 meV.", "Electrons, at M: the conductivity mass is 1.2, and α uses ⟨√m⟩² = 1.3. Summed over the polar modes, α is 2.76, and with a mean phonon of 81 meV the length √(ħ/2mω) is 6.1 Å. The polaron is bound by 233 meV, and its mass is 2.2. By direction and band, the masses run from about 0.81 to 2.5 or more, so one mass stands for them only roughly.", "Holes, at a point near k = (0.19, 0.19, 0.04): the conductivity mass is 3.3, and α uses ⟨√m⟩² = 4.1. Summed over the polar modes, α is 4.99, and with a mean phonon of 82 meV the length √(ħ/2mω) is 3.4 Å. The polaron is bound by 438 meV, and its mass is 26. With the band's anisotropy, the coupling is taken to add to the polaron's mass as α = 6.25 would in a round band. By direction and band, the masses run from about 1.7 to 12 or more, so one mass stands for them only roughly. The polaron's mass is unsure, since at so strong a coupling it rises steeply with any error in α, and the carrier may trap itself. None of these numbers for the holes counts as a value, since in r²SCAN another valley at a point near k = (0.31, 0, 0), or a flat stretch of the band, lies within 0.05 eV of their edge, and the model leaves that out."]}, "run_times": {"this_property": ["r²SCAN DFPT Γ-point phonons, permittivity and Born charges with their ground state (18 atoms, 75 k-points, further k-points of its own for the field's response): 35 s on 16 vCPUs (AMD EPYC).", "r²SCAN single point with band energies, 2 runs (18 atoms, 75 k-points): 10 s (bands at 197 k-points) and 12 s (bands at 98 k-points) on 16 vCPUs (Intel Xeon).", "r²SCAN single point with band energies, 3 runs (18 atoms, 75 k-points): from 11 s (bands at 1 k-point) to 17 s (bands at 23 k-points) on 4 vCPUs (Intel Xeon), summing to 40 s.", "Together these used 18 vCPU-minutes."]}}